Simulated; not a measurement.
{"formula": "TlIBr2", "space_group": "R-3m", "property": "orbital make-up of the electronic states", "method": {"name": "r²SCAN+rVV10, with Löwdin's projections of the states", "program": "our DFT code", "known_error": "In our tests on 61 crystals, our DFT code and VASP agreed within 0.05 eV on a centre and 1 point on a share nine times in ten, but another choice of orbitals often changes a share by 10 to 60% of itself, and typically moves a centre by 0.1 eV, or by 0.3 for an early metal's d and 0.7 for a metal's p."}, "notes": ["Our DFT code projects the states on free atoms' orbitals, made orthogonal by Löwdin's method, and our own script averages over energy, so counts and shares are approximate.", "A shell's centre is the mean energy of the middle 80% of its filled states, over all its element's atoms, and its marks are the means around their 10% and 90% points. Its count includes its share of the bonds, so a formally empty shell has one too.", "Energies are from the valence-band top, and states are counted down to −17 eV. A shell may have gaps between its marks, so its centre is a mean and needn't be a level. Weight in a distant band can pull a mark far out, and the centre too.", "The shares of the highest filled and the lowest empty state are means over any states that are degenerate with them. Those within 0.3 eV can differ, since a flatter band nearby can outweigh that state.", "The rest of the states lies in shells that aren't named, such as most elements' outer s, or in no orbital, as between the atoms.", "These states are calculated without spin–orbit coupling, which would split Br 4p, I 5p and Tl 6p.", "The remaining notes are on the crystal's structure and ground state.", "The gap of a halide in r²SCAN+rVV10 is typically 25 to 35% too narrow, by our tests.", "With spin–orbit coupling a gap in r²SCAN+rVV10 is usually too narrow, so it needn't be nearer the real one than the gap without."], "values": {"filled_shells": {"Tl 6s": {"electrons_per_atom": 2.0, "centre_eV": -3.76, "lower_mark_eV": -5.1, "upper_mark_eV": -0.5}, "Tl 6p": {"electrons_per_atom": 0.8, "centre_eV": null, "lower_mark_eV": null, "upper_mark_eV": -1.3}, "I 5p": {"electrons_per_atom": 4.9, "centre_eV": -1.25, "lower_mark_eV": -4.4, "upper_mark_eV": -0.1}, "Br 4p": {"electrons_per_atom": 5.3, "centre_eV": -2.18, "lower_mark_eV": -4.5, "upper_mark_eV": -0.6}}, "shares_within_0.3_eV_of_the_valence_band_top_percent": {"I 5p": 61, "Br 4p": 31, "Tl 6s": 6, "Tl 6p": 1, "the rest": 1}, "shares_within_0.3_eV_of_the_conduction_band_bottom_percent": {"I 5p": 45, "Br 4p": 26, "Tl 6p": 20, "Tl 6s": 1, "the rest": 9}, "shares_of_the_highest_filled_state_percent": {"I 5p": 79, "Br 4p": 20, "the rest": 1}, "shares_of_the_lowest_empty_state_percent": {"I 5p": 44, "Tl 6p": 25, "Br 4p": 21, "the rest": 10}}, "structure": {"cell": {"a": 4.795, "c": 26.744}, "sites": [["Tl", "3a", 0, 0, 0], ["I", "3b", 0, 0, 0.5], ["Br", "6c", 0, 0, 0.3984]], "relaxed_in": "r²SCAN+rVV10", "starting_structure": "a calculated one from the Alexandria database"}, "ground_state": {"method": "r²SCAN+rVV10", "program": "our DFT code", "energy_above_hull_meV_per_atom": 111, "magnetic_order": "none"}, "notes_on_the_results": {"notes": ["Part of Tl 6p lies far down, among the s bands, which pull its lower mark down to −14.7 eV, and can pull its centre too, which comes out at −4.46 eV, so neither is given as a value."]}, "run_times": {"this_property": ["Our DFT code, r²SCAN+rVV10 single point with density of states (4 atoms, 6×6×6 k-mesh, 14×14×14 k-mesh for the density of states): 11 s on 16 vCPUs (Intel Xeon)."]}}